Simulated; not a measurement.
{"formula": "V3Mn2Al2", "space_group": "R-3m", "property": "magnetic moments under pressure", "method": {"name": "r²SCAN, from cells of slightly less and more volume with the shape and atoms relaxed, at 0 K", "program": "dft", "known_error": "In our tests of r²SCAN on three strongly magnetic metals, the net moment's fall with pressure was within 12% of the measured one in two of them, but three times too small in YFe₂, and in 29 crystals whose d ln m/d ln V was 1 or more, another meta-GGA found no magnetic order in half, and typically differed by a factor of two in the rest."}, "notes": ["r²SCAN can give V, Cr or Mn moments that are too large, or that the real metal lacks, and may then make it far too soft. In one test, on ten metals in which a third or more of the atoms were of those elements and had at least 1 μB, three bulk moduli were 24 to 43% below the measured ones, and the rest within 18%.", "The remaining notes are on the crystal's structure and ground state.", "r²SCAN can give a metal moments that are too large, or that the real one lacks, and can choose the wrong order.", "r²SCAN's large moments on V made several metals' volumes over 5% too large in our tests."], "structure": {"cell": {"a": 4.261, "c": 18.21}, "sites": [["V", "3a", 0, 0, 0], ["V", "6c", 0, 0, 0.1487], ["Mn", "6c", 0, 0, 0.2856], ["Al", "6c", 0, 0, 0.4269]], "relaxed_in": "r²SCAN", "starting_structure": "a calculated one from the Alexandria database"}, "values": {"log_moment_slope_with_log_volume": 1.75, "hydrostatic_bulk_modulus_GPa": 115}, "ground_state": {"method": "r²SCAN", "program": "dft", "energy_above_hull_meV_per_atom": 11, "magnetic_order": "antiferromagnetic"}, "notes_on_the_results": {"notes": ["With 2% less and more volume (steps of 0.02 in ln V), and the shape and atoms relaxed, in the same magnetic order, the pressure changes by +2.40 and −2.19 GPa, which is a bulk modulus of 115 GPa. Each 1% of volume changes a by 0.33% and c by 0.33%.", "The integral of the spin density's size, which is 1.63 μB per atom, changes by −3.57% when squeezed and by +3.44% when stretched, so d ln m/d ln V is 1.75."]}, "run_times": {"this_property": ["r²SCAN relaxation in a fixed cell, 5 runs (14 atoms, 578 k-points, spin-polarised): from 16 s (2 steps) to 28 s (4 steps) on 16 vCPUs (AMD EPYC), summing to 98 s."]}}